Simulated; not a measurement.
{"formula": "Mg6In2Ga", "space_group": "C2/m", "property": "orbital make-up of the electronic states", "method": {"name": "r²SCAN, with Löwdin's projections of the states", "program": "our DFT code", "known_error": "In our tests on 61 crystals, our DFT code and VASP agreed within 0.05 eV on a centre and 1 point on a share nine times in ten, but another choice of orbitals often changes a share by 10 to 60% of itself, and typically moves a centre by 0.1 eV, or by 0.3 for an early metal's d and 0.7 for a metal's p."}, "notes": ["Our DFT code projects the states on free atoms' orbitals, made orthogonal by Löwdin's method, and our own script averages over energy, so counts and shares are approximate.", "A shell's centre is the mean energy of the middle 80% of its filled states, over all its element's atoms, and its marks are the means around their 10% and 90% points. Its count includes its share of the bonds, so a formally empty shell has one too.", "Energies are from the Fermi level, and states are counted down to −17 eV. A shell may have gaps between its marks, so its centre is a mean and needn't be a level. Weight in a distant band can pull a mark far out, and the centre too.", "Densities of states are of both spins, and are converged to about 5%, except beside narrow peaks and in dips. Those at the Fermi level are averaged over about 0.1 eV, so beside a steep edge they take in its tail.", "These states are calculated without spin–orbit coupling, which would split In 5p."], "caution": "Some of these results are doubtful; see the notes after them.", "values": {"filled_shells": {"In 5s": {"electrons_per_atom": 1.7, "centre_eV": -5.53, "lower_mark_eV": -7.9, "upper_mark_eV": -1.6}, "In 5p": {"electrons_per_atom": 3.2, "centre_eV": -2.72, "lower_mark_eV": -5.8, "upper_mark_eV": -0.7}, "Ga 4s": {"electrons_per_atom": 1.7, "centre_eV": -5.87, "lower_mark_eV": -8.2, "upper_mark_eV": -1.8}, "Ga 4p": {"electrons_per_atom": 3.1, "centre_eV": -2.65, "lower_mark_eV": -5.6, "upper_mark_eV": -0.5}}, "states_at_the_fermi_level_per_eV_per_atom": 0.39, "mean_states_per_eV_per_atom_in_ranges_from_the_fermi_level": {"−1.5 to 0 eV": 0.35, "−0.3 to 0 eV": 0.4, "0 to 0.3 eV": 0.4, "0 to 1.5 eV": 0.41}, "shares_at_the_fermi_level_percent": {"In 5p": 25, "Ga 4p": 18, "In 5s": 6, "Ga 4s": 2, "the rest": 49}, "states_at_the_fermi_level_per_eV_per_atom_of_its_element": {"In 5s": 0.1, "In 5p": 0.43, "Ga 4s": 0.074, "Ga 4p": 0.65}}, "structure": {"cell": {"a": 5.428, "b": 15.902, "c": 5.282, "beta": 119.9}, "sites": [["Mg", "4i", 0.3231, 0, 0.1603], ["Mg", "8j", 0.175, 0.3382, 0.337], ["In", "4g", 0, 0.1678, 0], ["Ga", "2c", 0, 0, 0.5]], "relaxed_in": "r²SCAN", "starting_structure": "a calculated one from the Alexandria database"}, "ground_state": {"method": "r²SCAN", "program": "our DFT code", "energy_above_hull_meV_per_atom": 83, "magnetic_order": "none"}, "notes_on_the_results": {"notes": ["Within 1.5 eV of the Fermi level the density of states, per eV and atom and averaged over about 0.1 eV, is highest (0.46) at +0.45 eV. Within 1.5 eV of the Fermi level it is lowest (0.31) at −0.60 eV.", "The rest of the states lies in shells that aren't named, such as most elements' outer s, or in no orbital, as between the atoms. At the Fermi level it is so large that the named shells are a poor description. Most metals' empty p shells aren't projected on, so their neighbours' counts and shares take in part of that weight.", "The remaining notes are on the crystal's structure and ground state.", "The crystal lies 83 meV per atom above another structure of this formula, one from Alexandria in space group P-62m."]}, "run_times": {"this_property": ["Our DFT code, r²SCAN single point with density of states (9 atoms, 8×8×8 k-mesh, 15×15×15 k-mesh for the density of states): 69 s on 16 vCPUs (Intel Xeon)."]}}